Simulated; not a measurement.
{"formula": "RbC3O3N7", "space_group": "Pca2_1", "property": "relaxed structure and formation energy", "method": {"name": "r²SCAN", "program": "dft", "known_error": "On compounds other than oxides and halides in our tests, it missed measured formation enthalpies by 0.06 eV per atom and volumes by 1.6% on average. Its competing phases and elements may have used any of our builds. Put on one zero, their energies agreed within 0.13 meV per atom in nine of ten, but about one magnetic run in fifty ended in another state."}, "notes": ["A learned potential took the relaxation's first steps, and DFT finished it. No distortion of lower symmetry was looked for, except any that an order of spins or orbitals brings, so the crystal may be unstable against one.", "The hull is built from a list of measured and predicted phases of these elements, in the same method. Most of those were relaxed by a learned potential and then loosely by DFT, which in a few left the potential's cell as it was.", "A label such as C1 counts that element's sites, in the structure's order.", "The formation energy is relative to bcc Rb, graphite, O₂ molecules and N₂ molecules.", "Our list of phases has no other structure of this formula, so none was compared.", "The gap in r²SCAN is typically 20 to 30% too narrow, by our tests."], "structure": {"cell": {"a": 10.281, "b": 10.024, "c": 7.4}, "sites": [["Rb", "4a", 0.088, 0.1255, 0], ["C", "4a", 0.0268, 0.6152, 0], ["C", "4a", 0.1501, 0.6345, 0.9158], ["C", "4a", 0.2082, 0.7505, 0.8322], ["O", "4a", 0.1165, 0.2366, 0.3785], ["O", "4a", 0.1342, 0.4397, 0.0336], ["O", "4a", 0.1383, 0.2896, 0.6609], ["N", "4a", 0.0191, 0.4976, 0.0724], ["N", "4a", 0.0839, 0.2964, 0.5148], ["N", "4a", 0.1428, 0.8563, 0.7688], ["N", "4a", 0.1494, 0.8843, 0.2372], ["N", "4a", 0.1629, 0.7655, 0.3142], ["N", "4a", 0.2154, 0.5235, 0.9396], ["N", "4a", 0.2348, 0.9386, 0.7098]], "relaxed_in": "r²SCAN", "before_relaxation": {"source": "a measured one from the Crystallography Open Database", "space_group": "Pca2_1", "cell": {"a": 10.203, "b": 9.936, "c": 7.395}, "sites": [["Rb", "4a", 0.0864, 0.1238, 0], ["C", "4a", 0.0228, 0.611, 0.0023], ["C", "4a", 0.1481, 0.6291, 0.9123], ["C", "4a", 0.2103, 0.7439, 0.8363], ["O", "4a", 0.1178, 0.2406, 0.3793], ["O", "4a", 0.13, 0.4351, 0.0351], ["O", "4a", 0.1396, 0.2858, 0.6621], ["N", "4a", 0.0132, 0.4949, 0.0758], ["N", "4a", 0.0844, 0.2976, 0.5213], ["N", "4a", 0.1439, 0.8521, 0.7723], ["N", "4a", 0.15, 0.8819, 0.2343], ["N", "4a", 0.1617, 0.7601, 0.3115], ["N", "4a", 0.2142, 0.5186, 0.9408], ["N", "4a", 0.2332, 0.9372, 0.7094]]}}, "values": {"formation_energy_eV_per_atom": 0.058, "energy_above_hull_meV_per_atom": 703, "cohesive_energy_eV_per_atom": 4.63, "band_gap_eV": 2.5, "gap_is_direct": false, "least_direct_gap_eV": 2.51, "density_g_per_cm3": 2.33, "volume_Å3_per_atom": 13.62, "magnetic_order": "none", "dimensions_of_bonding": 3, "is_polar": true, "nearest_neighbours_Å": {"O–N": 1.22, "C–N": 1.3, "N–N": 1.33, "Rb–O": 3.03}, "neighbours": {"Rb": "5 O at 3.03 to 3.47 Å and 7 N at 3.04 to 3.24 Å [2 more N at 3.72 to 3.79 Å]", "C1 and C3": "2 N at 1.30 to 1.45 Å and 1 C at 1.43 to 1.45 Å", "C2": "1 N at 1.31 Å and 2 C at 1.43 and 1.45 Å", "O1": "1 N at 1.22 Å and 2 Rb at 3.03 and 3.36 Å", "O2": "2 N at 1.35 and 1.37 Å (112° apart) and 1 Rb at 3.19 Å", "O3": "1 N at 1.22 Å and 2 Rb at 3.04 and 3.47 Å", "N1 and N6": "1 C at 1.30 to 1.31 Å and 1 O at 1.35 to 1.37 Å (C–N–O 104 to 106°)", "N2": "2 O at 1.22 Å (125° apart) and 1 C at 1.45 Å", "N3": "1 N at 1.33 Å, 1 C at 1.34 Å (N–N–C 104°) and 2 Rb at 3.10 and 3.24 Å", "N4 and N7": "2 N at 1.33 Å (110° apart) and 2 Rb at 3.04 to 3.22 Å", "N5": "1 N at 1.33 Å, 1 C at 1.34 Å (N–N–C 104°) and 1 Rb at 3.12 Å"}, "lowest_mixture_of_other_formulas": [{"formula": "N2", "space_group": "Pa-3", "share_of_atoms": 0.5, "formation_energy_eV_per_atom": -0.016, "structure_is_from": "the Materials Project"}, {"formula": "Rb2C2O5", "space_group": "P2_1", "share_of_atoms": 0.321, "formation_energy_eV_per_atom": -1.755, "structure_is_from": "our own calculations"}, {"formula": "C", "share_of_atoms": 0.125}, {"formula": "CO2", "space_group": "Pa-3", "share_of_atoms": 0.054, "formation_energy_eV_per_atom": -1.365, "structure_is_from": "the Materials Project"}], "energy_above_that_mixture_meV_per_atom": 703}, "measured": ["Measured at 153 K: a = 10.203 Å, b = 9.936 Å and c = 7.395 Å (Han et al., RSC Advances, 2018; COD 7230497). The relaxed volume is 1.7% larger. In the measured cell, the relaxed fractional coordinates put every atom within 0.08 Å of its measured place.", "Measured: volume 13.39 Å³/atom (153 K, diffraction)."], "notes_on_the_results": {"notes": ["The relaxed crystal is itself among the listed phases, and the Materials Project or the COD lists a sample in its space group.", "No moments survive from a start with parallel spins.", "The band gap is indirect, from the zone-boundary point k = (0, 0.5, 0) to Γ. The least direct gap lies at the zone-boundary point k = (0, 0.5, 0). Here k is in the reciprocal axes of the conventional cell."]}, "run_times": {"relaxation_and_ground_state": ["The learned potential PET-MAD, first guess at the structure, which DFT may not use (56 atoms): 23 s on 4 vCPUs (AMD EPYC).", "r²SCAN single point, 2 runs (56 atoms): 28 s (3×3×3 k-mesh, spin-polarised) and 28 s (54 k-points) on 16 vCPUs (AMD EPYC).", "r²SCAN relaxation (56 atoms, 3×3×3 k-mesh, 10 steps): 40 s on 16 vCPUs (AMD EPYC).", "r²SCAN single point with band energies, 2 runs (56 atoms, 3×3×3 k-mesh): 29 s (bands at 16 k-points) and 71 s (bands at 48 k-points) on 16 vCPUs (AMD EPYC).", "Together these used 54 vCPU-minutes."]}}